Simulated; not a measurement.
{"formula": "SrPdPtBi2", "space_group": "P2_1/m", "property": "surface energy and work function", "of": {"face": "(0 0 1)", "terminations": ["half a plane of Sr, with Pd at 1.39 Å beneath it as cut", "half a plane of Sr, with Bi at 1.31 Å beneath it as cut"]}, "method": {"name": "r²SCAN+rVV10 on a slab", "program": "dft", "known_error": "In our r²SCAN tests, work functions were 0.2 eV too low on average and up to 0.7 (37 faces of 16 crystals), and five elements' mean surface energies within 21% of measurement; compounds' are untested."}, "notes": ["The surface stress is rough: in our test on one face of a metal, it went from 0.8 to 1.9 N/m with the mesh and the thickness.", "The cut leaves half of one plane on each side, and a face that ends in a whole plane can have very different values.", "The cut breaks 18.8 Sr–Bi (3.58 to 3.82 Å), 8.4 Sr–Pd (3.68 to 3.77 Å), 6.3 Sr–Pt (3.17 to 3.46 Å) and 4.2 Pd–Bi (2.70 Å) bonds per nm², for the two new faces together.", "The slab's two sides differ, so its energy and stress are their means, and any pair of numbers is in the order of the terminations.", "The slab is bare and stoichiometric. A learned potential (PET-OMat) chose its cut and starting positions, from which r²SCAN+rVV10 relaxed it, with its middle held. A reconstruction may have been missed, and no other thickness was tried.", "The values leave out spin–orbit coupling."], "caution": "The crystal's structure or ground state is in some doubt; see the notes after the results.", "values": {"mean_surface_energy_J_per_m2": 0.99, "work_function_eV": [2.56, 2.3], "mean_tensile_surface_stress_averaged_over_directions_N_per_m": 0.0, "outer_atoms_move_out_from_slab_middle_A": [{"Sr": -0.47}, {"Sr": -0.44}]}, "structure": {"cell": {"a": 5.03, "b": 4.746, "c": 10.549, "beta": 93.39}, "sites": [["Sr", "2e", 0.2345, 0.25, 0.2398], ["Pd", "2e", 0.2623, 0.25, 0.6284], ["Pt", "2e", 0.8287, 0.25, 0.9982], ["Bi", "2e", 0.3138, 0.25, 0.885], ["Bi", "2e", 0.751, 0.25, 0.5059]], "relaxed_in": "r²SCAN+rVV10", "starting_structure": "a calculated one, made by putting other elements into a structure from the Materials Project or the Crystallography Open Database and relaxing it with the learned potential PET-OMat", "slab": {"atoms": 40, "thickness_A": 21.1, "surface_cell": {"a": 5.03, "b": 9.49, "gamma": 90.0}}}, "ground_state": {"method": "r²SCAN+rVV10", "program": "dft", "energy_above_hull_meV_per_atom": 22, "magnetic_order": "none"}, "notes_on_the_results": {"notes": ["Another cut of this face gives 0.96 J/m², as the mean of its two sides.", "The remaining notes are on the crystal's structure and ground state.", "Another structure of this formula, one from OQMD in space group P2_1/m too but with its atoms arranged differently, lies 14 meV per atom below the crystal."]}, "run_times": {"this_property": ["The learned potential PET-OMat, first guess at the structure, which DFT may not use (10 atoms): 9 s on 4 vCPUs (Intel Xeon).", "The learned potential PET-OMat, screening and relaxations of candidate slabs, 3 runs (at most 112 atoms): from 49 s (1 face) to 5.8 min (15 faces) on 16 vCPUs (AMD EPYC), summing to 7.5 min.", "r²SCAN+rVV10 relaxation in a fixed cell, 4 runs (cell with vacuum): from 60 s (20 atoms, 64 k-points, 6 steps) to 2.0 min (40 atoms, 32 k-points, 6 steps) on 16 vCPUs (AMD EPYC), summing to 5.5 min.", "r²SCAN+rVV10 single point, 8 runs: from 24 s (10 atoms, 924 k-points) to 2.0 min (40 atoms, 66 k-points, cell with vacuum) on 16 vCPUs, summing to 7.1 min.", "Together these used 5.3 vCPU-hours.", "These runs were for 4 cuts of its faces together."]}}